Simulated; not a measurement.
{"formula": "SrCaAl4O8", "space_group": "Imm2", "property": "electronic permittivity and Born charges", "method": {"name": "HSE06 perturbation theory, with the ions held, on the structure from r²SCAN", "program": "dft", "known_error": "In our tests of HSE06 on 19 crystals without moments, the electronic permittivity was typically 2% from the measured one, and at worst 35% too low."}, "notes": ["The indices and the reflectance, at normal incidence, hold well below the gap and above the vibrations, and the polarisability is by Clausius and Mossotti's relation. A single permittivity is a mean over directions, and the single index and the reflectance follow from the mean electronic permittivity. The principal indices are listed lowest first, and the birefringence is their spread.", "Tensors have x along a and y in the plane of a and b, and a Born tensor is that of the atom at its site's listed position, with a row for each direction of the field. An element's sites are numbered in the structure's order.", "The structure's stability wasn't tested in HSE06.", "The remaining notes are on the crystal's structure and ground state.", "The gap in r²SCAN is typically 20 to 30% too narrow, by our tests."], "values": {"electronic_permittivity": 2.77, "refractive_index": 1.66, "principal_refractive_indices": [1.653, 1.665, 1.671], "birefringence": 0.018, "reflectance_below_the_gap": 0.062, "electronic_polarisability_Å3_per_formula_unit": 15.7, "electronic_permittivity_tensor": [[2.73, 0, 0], [0, 2.79, 0], [0, 0, 2.77]], "born_charges_e": [{"site": "Sr", "mean": 2.53, "tensor": [[2.79, 0, 0], [0, 2.46, 0], [0, 0, 2.33]]}, {"site": "Ca", "mean": 2.38, "tensor": [[2.36, 0, 0], [0, 2.37, 0], [0, 0, 2.41]]}, {"site": "Al", "mean": 2.51, "tensor": [[2.36, -0.07, -0.14], [-0.06, 2.58, 0.01], [-0.03, -0.05, 2.58]]}, {"site": "O1", "mean": -1.86, "tensor": [[-1.68, 0, 0.2], [0, -2.15, 0], [0.18, 0, -1.75]]}, {"site": "O2", "mean": -1.89, "tensor": [[-2.4, 0, 0], [0, -1.69, -0.16], [0, -0.1, -1.59]]}, {"site": "O3", "mean": -1.86, "tensor": [[-1.61, 0.25, 0.14], [0.24, -1.86, -0.15], [0.08, -0.13, -2.1]]}]}, "structure": {"cell": {"a": 7.99, "b": 8.928, "c": 4.985}, "sites": [["Sr", "2a", 0, 0, 0], ["Ca", "2b", 0, 0.5, 0.4485], ["Al", "8e", 0.2084, 0.3336, 0.9738], ["O", "4c", 0.1969, 0, 0.5865], ["O", "4d", 0, 0.3309, 0.0776], ["O", "8e", 0.2127, 0.3308, 0.6204]], "relaxed_in": "r²SCAN", "starting_structure": "a calculated one, made by putting other elements into a structure from the Materials Project or the Crystallography Open Database and relaxing it with the learned potential PET-OMat"}, "ground_state": {"method": "r²SCAN", "program": "dft", "energy_above_hull_meV_per_atom": 7, "magnetic_order": "none"}, "run_times": {"this_property": ["HSE06 single point (14 atoms, 3×3×3 k-mesh): 9 s on 16 vCPUs (AMD EPYC).", "HSE06 DFPT permittivity and Born charges with their ground state (14 atoms, 3×3×3 k-mesh, further k-points of its own for the field's response): 42 s on 16 vCPUs (AMD EPYC).", "Together these used 14 vCPU-minutes."]}}